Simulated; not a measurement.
{"material": "amorphous La₇₃Si₂₇ oxide", "family": "amorphous high-κ oxides", "design": {"base": "La", "second": "Si", "second_percent": 27, "third": null, "third_percent": 0, "fourth": null, "fourth_percent": 0, "nitrogen": 0}, "nominal_atomic_percent": {"La": 27.7, "O": 62.05, "Si": 10.25}, "method": "One cell of this glass, which learned potentials quenched from the melt and DFT then relaxed. One cell's values scatter about the glass's. Springs kept the hot anions from pairing. So fast a quench leaves more disorder than a real glass has, and the composition may really crystallise or unmix. VASP then calculated the cells in r²SCAN+rVV10 at one k-point, without spin. A cell counts as relaxed if no force is over 0.15 eV/Å. A learned potential proposes how the ions follow a strain or a field, and directions in which it slides are pinned. That can leave one cell's modulus a fifth too high. The moduli are Voigt's averages, an upper bound. Neighbours are counted within 1.32 times the cation's usual distance to its three nearest anions, and their means are over the cations. The mean bond length averages each kind of bond's median. The formation energy is from the elements' crystals and molecules, whose runs had their own cutoff and k-meshes, with no correction. The electrons' responses are plain r²SCAN's. The spectrum is of independent electrons on a finer mesh, with the empty bands raised by HSE06's shift. Tauc's line is fitted where α is 30,000 to 200,000 per cm, and no gap is given where it ends well below the cells' lowest transitions. The index is at 633 nm, from ε∞ in a finite field, with that spectrum's dispersion.", "check_against_measurements": {"summary": "Against measurements on dense films and bulk glasses of oxides and oxynitrides, this method's mean error, and its root-mean-square error in a change, were: density 1% low and 5% (45 cases); Young's modulus 18% low and 21% (29 cases); index 1% high and 3% (34 cases); dielectric constant κ 3% low and 37% (76 cases); Tauc gap 13% low and 23% (31 cases, and 1 with no value). Over amorphous materials of all sorts, they were 1% high and 2% for 50 bond lengths, and 1% high and 13% for 53 coordination numbers. No formation energy or thermal conductivity was compared.", "properties": {"density": {"bar": "met", "least_change_taken_as_resolved": "12%"}, "Young's modulus": {"bar": "missed, with an error in a change of 21% (23% among films), against a bar of 11% and 64% for predicting no change", "least_change_taken_as_resolved": "26%"}, "refractive index": {"bar": "missed, with an error in a change of 4.1% among films, against a bar of 3.5% and 19% for predicting no change", "least_change_taken_as_resolved": "7%"}, "dielectric constant κ": {"bar": "missed, with an error in a change of 37% (45% among films), against a bar of 15% and 90% for predicting no change", "least_change_taken_as_resolved": "57%"}, "Tauc gap": {"bar": "missed, with an error in a change of 23%, against a bar of 9% and 39% for predicting no change", "least_change_taken_as_resolved": "26%"}, "mean bond length": {"bar": "missed, with an error in a change of 2.7% among films, against a bar of 2% and 22% for predicting no change", "least_change_taken_as_resolved": "4%"}, "mean coordination number": {"bar": "missed, with an error in a change of 13% (15% among films), against a bar of 10% and 69% for predicting no change", "least_change_taken_as_resolved": "17%"}}}, "known_limit": "In the comparison with measurements, five of nine films with much La or Zr had a calculated κ of 1.6 to 1.8 times the measured one, though two of LaLuO₃ had a third too little. So a rise in κ that comes from adding either may not be real.", "atoms_in_the_cell": {"La": 28, "O": 62, "Si": 10}, "density_g_per_cm3": 5.49, "youngs_modulus_gpa": 73.474, "mean_coordination": 6.211, "mean_bond_length_angstrom": 2.352, "formation_energy_ev_per_atom": -3.579, "static_dielectric_constant": 18.841, "refractive_index": 1.944, "tauc_gap_ev": 5.354, "bulk_modulus_gpa": 80.838, "shear_modulus_gpa": 27.243, "electronic_dielectric_constant": 3.683, "hse06_gap_between_levels_at_gamma_ev": 4.988, "failures": [], "structure_from_the_learned_potential": {"cubic_cell_side_angstrom": 11.638, "positions_angstrom": {"La": [[11.26, 1.369, 5.417], [2.408, 0.834, 8.776], [1.162, 8.905, 11.555], [5.168, 5.529, 10.774], [8.198, 11.028, 11.338], [1.49, 4.532, 10.79], [11.098, 9.766, 8.344], [4.082, 1.356, 5.219], [10.023, 9.216, 3.885], [0.47, 5.777, 4.201], [7.047, 8.41, 8.45], [6.209, 1.309, 8.592], [3.769, 2.091, 0.464], [3.976, 4.39, 7.254], [4.852, 10.255, 2.635], [4.335, 5.392, 2.651], [1.587, 11.409, 2.562], [9.984, 2.509, 9.526], [10.663, 2.732, 1.701], [8.197, 0.598, 3.33], [3.361, 8.064, 4.894], [8.105, 4.976, 2.481], [6.617, 6.942, 5.116], [10.085, 6.55, 9.825], [4.593, 10.041, 10.623], [2.728, 7.643, 8.415], [7.344, 8.088, 1.493], [7.792, 3.455, 5.692]], "O": [[6.581, 5.321, 6.996], [9.285, 6.9, 0.594], [3.167, 3.528, 3.796], [5.773, 2.518, 6.395], [0.179, 6.582, 0.097], [5.992, 11.213, 4.649], [1.777, 1.395, 4.338], [5.692, 3.968, 9.022], [3.498, 4.63, 0.577], [10.574, 0.693, 3.275], [6.202, 6.067, 1.194], [4.474, 0.724, 10.086], [9.053, 0.388, 8.321], [0.054, 0.545, 9.482], [1.024, 11.469, 0.289], [1.725, 8.966, 6.549], [6.283, 4.885, 3.981], [4.859, 11.465, 7.053], [2.328, 2.471, 10.368], [3.153, 5.497, 9.238], [8.413, 7.675, 6.508], [3.841, 0.632, 2.454], [10.716, 3.204, 6.855], [8.141, 3.543, 8.222], [2.4, 9.735, 9.736], [9.22, 8.551, 9.151], [3.019, 2.277, 7.118], [8.635, 2.911, 3.453], [8.599, 10.184, 2.162], [8.94, 5.486, 5.068], [7.344, 10.686, 6.87], [2.445, 6.517, 3.501], [5.862, 3.171, 0.255], [3.86, 6.619, 6.499], [5.188, 7.898, 3.357], [8.471, 3.462, 0.637], [10.638, 5.347, 2.235], [7.273, 1.11, 1.246], [11.109, 3.513, 11.293], [9.932, 10.562, 6.241], [1.59, 2.337, 1.877], [7.668, 1.703, 10.46], [5.55, 8.978, 6.22], [6.698, 10.451, 9.636], [6.118, 9.945, 0.755], [1.104, 11.493, 6.735], [10.785, 10.128, 10.801], [0.402, 7.825, 9.26], [0.537, 10.204, 4.451], [10.166, 0.906, 11.599], [8.653, 1.112, 5.765], [0.994, 5.118, 6.477], [3.008, 10.569, 4.856], [8.21, 7.568, 3.46], [0.37, 3.433, 3.87], [2.918, 9.647, 1.377], [7.492, 5.935, 9.429], [10.752, 7.42, 5.29], [11.234, 7.962, 2.228], [4.947, 7.877, 9.676], [10.188, 5.838, 7.33], [11.535, 4.524, 8.938]], "Si": [[1.796, 2.769, 3.435], [8.762, 11.516, 6.826], [10.738, 6.7, 1.324], [7.29, 2.427, 0.257], [11.371, 0.012, 10.991], [11.372, 4.62, 7.331], [9.549, 6.635, 6.039], [1.589, 10.349, 5.692], [5.86, 10.561, 6.148], [7.047, 4.717, 8.438]]}}, "structure_relaxed_by_dft": {"cubic_cell_side_angstrom": 11.601, "positions_angstrom": {"La": [[11.211, 1.353, 5.401], [2.399, 0.815, 8.751], [1.154, 8.868, 11.534], [5.144, 5.518, 10.722], [8.17, 10.976, 11.278], [1.476, 4.529, 10.75], [11.064, 9.739, 8.326], [4.078, 1.352, 5.2], [9.994, 9.205, 3.873], [0.479, 5.747, 4.203], [7.014, 8.374, 8.406], [6.19, 1.294, 8.547], [3.753, 2.091, 0.452], [3.961, 4.367, 7.217], [4.875, 10.239, 2.603], [4.326, 5.373, 2.634], [1.601, 11.365, 2.557], [9.942, 2.494, 9.522], [10.641, 2.707, 1.709], [8.159, 0.601, 3.318], [3.347, 8.05, 4.834], [8.09, 4.962, 2.454], [6.594, 6.914, 5.098], [10.042, 6.527, 9.802], [4.566, 9.996, 10.578], [2.694, 7.615, 8.361], [7.319, 8.062, 1.508], [7.807, 3.454, 5.685]], "O": [[6.572, 5.329, 6.98], [9.261, 6.872, 0.599], [3.162, 3.525, 3.822], [5.776, 2.508, 6.353], [0.2, 6.557, 0.101], [5.971, 11.171, 4.638], [1.774, 1.376, 4.338], [5.683, 3.948, 8.991], [3.465, 4.635, 0.571], [10.537, 0.652, 3.264], [6.167, 6.052, 1.176], [4.461, 0.721, 10.056], [9.029, 0.378, 8.317], [0.055, 0.532, 9.448], [1.039, 11.446, 0.297], [1.716, 8.927, 6.522], [6.277, 4.863, 3.958], [4.808, 11.416, 7.047], [2.311, 2.465, 10.332], [3.13, 5.488, 9.2], [8.398, 7.685, 6.467], [3.846, 0.642, 2.447], [10.656, 3.187, 6.821], [8.143, 3.548, 8.205], [2.371, 9.717, 9.689], [9.161, 8.533, 9.158], [3.023, 2.263, 7.096], [8.631, 2.899, 3.439], [8.539, 10.152, 2.176], [8.936, 5.473, 5.037], [7.301, 10.667, 6.869], [2.433, 6.502, 3.451], [5.838, 3.182, 0.26], [3.835, 6.578, 6.423], [5.182, 7.882, 3.336], [8.457, 3.44, 0.619], [10.623, 5.338, 2.245], [7.221, 1.103, 1.251], [11.076, 3.51, 11.273], [9.899, 10.515, 6.223], [1.586, 2.341, 1.882], [7.633, 1.681, 10.422], [5.519, 8.934, 6.211], [6.67, 10.402, 9.593], [6.108, 9.903, 0.72], [1.099, 11.458, 6.729], [10.748, 10.089, 10.797], [0.396, 7.797, 9.23], [0.542, 10.183, 4.43], [10.129, 0.909, 11.575], [8.618, 1.106, 5.754], [0.996, 5.087, 6.468], [3.014, 10.542, 4.845], [8.193, 7.54, 3.459], [0.354, 3.412, 3.886], [2.932, 9.614, 1.362], [7.474, 5.934, 9.419], [10.75, 7.413, 5.266], [11.215, 7.977, 2.204], [4.918, 7.846, 9.646], [10.153, 5.838, 7.305], [11.462, 4.507, 8.918]], "Si": [[1.79, 2.76, 3.449], [8.732, 11.473, 6.818], [10.721, 6.689, 1.328], [7.258, 2.415, 0.254], [11.34, 0.014, 10.968], [11.318, 4.6, 7.308], [9.533, 6.636, 6.004], [1.59, 10.32, 5.677], [5.821, 10.521, 6.14], [7.036, 4.714, 8.42]]}}, "run_times": ["melt and quench on the learned potential PET-MAD-S 1.6 (with VASP's single points, to correct its pressure), 6 runs (100 to 103 atoms): 4,546 to 11,213 s each on 4 vCPUs (AMD EPYC, Intel Xeon).", "r²SCAN+rVV10 relaxation in VASP, 6 runs (100 to 103 atoms): 468 to 1,331 s each on 16 vCPUs (Intel Xeon).", "r²SCAN response to a field in VASP, 4 runs (100 to 103 atoms): 2,333 to 3,627 s each on 16 vCPUs (AMD EPYC, Intel Xeon).", "r²SCAN+rVV10 force constants in VASP, 4 runs (100 to 103 atoms): 811 to 2,081 s each on 16 vCPUs (AMD EPYC, Intel Xeon).", "r²SCAN+rVV10 elastic constants in VASP, 6 runs (100 to 103 atoms): 1,535 to 3,211 s each on 16 vCPUs (AMD EPYC, Intel Xeon).", "HSE06 levels in VASP, 4 runs (100 to 103 atoms): 346 to 565 s each on 16 vCPUs (AMD EPYC, Intel Xeon).", "r²SCAN optical spectrum in VASP, 4 runs (100 to 103 atoms): 1,201 to 2,173 s each on 16 vCPUs (AMD EPYC, Intel Xeon)."]}